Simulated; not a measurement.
{"formula": "LiH", "space_group": "Fm-3m", "property": "the optical frequencies, with the atoms that move in each", "method": {"name": "lattice dynamics at Γ, starting from the crystal as relaxed in rev-vdW-DF2", "program": "VASP 6.6.1", "run_in": "rev-vdW-DF2", "as_run": ["VASP calculated the vibrations at Γ from displacements in rev-vdW-DF2, for the relaxed crystal."], "in_general": "The harmonic frequencies at the zone centre of the primitive cell are calculated in the ground state's own method and magnetic order, for a metal or an insulator. They leave out the longitudinal shift, anharmonicity and the rest of the zone, so they can't show that a crystal is stable. Against 15 or more crystals' measurements, r²SCAN's and HSE06's highest frequency was typically 2 or 3% off, more if soft. Our DFT code gives the force constants, or VASP the forces on displaced atoms, from which our own scripts take them. The scripts impose the crystal's symmetry and the acoustic sum rule, and find the modes."}, "notes": ["VASP calculated the vibrations at Γ from displacements in rev-vdW-DF2, for the relaxed crystal."], "structure": {"cell": {"a": 4.006}, "sites": [["Li", "4a", 0, 0, 0], ["H", "4b", 0.5, 0.5, 0.5]], "relaxed_in": "rev-vdW-DF2", "starting_structure": "a measured one, of the deuterated compound, from the Crystallography Open Database"}, "values": {"lowest_optical_vibration_at_Γ_in_cm⁻¹": 581, "highest_vibration_at_Γ_without_the_longitudinal_shift_in_cm⁻¹": 581}, "notes_on_the_results": {"notes": ["Optical vibrations at Γ in cm⁻¹: 581 (×3). Its kinetic energy is 87% H and 13% Li. In a polar crystal these are the transverse frequencies.", "Each element's frequency in cm⁻¹, if one of its atoms moved in every primitive cell, all in step, with the other atoms held, as a root mean square over sites and directions: Li 207 and H 543. That leaves out the forces between an atom and its own copies, the nearest 2.8 Å away, so an atom that moved alone could be far faster. The root mean square of all the frequencies at Γ, with the three acoustic ones as zero, is 411 cm⁻¹."]}, "run_times": {"this_calculation": ["VASP, rev-vdW-DF2 forces in one displaced cell for Γ phonons, 2 runs (2 atoms, 8×8×8 k-mesh): 6 to 10 s each on 16 vCPUs (AMD EPYC)."]}}